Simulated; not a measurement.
{"formula": "KSr2Ta3O10", "space_group": "P4/mmm", "property": "Bader charges", "method": {"name": "r²SCAN, with Bader's analysis of the density", "program": "our DFT code", "known_error": "In our tests on over 100 crystals, our DFT code's and VASP's mean charges of an element differed by 0.01 e in the median, and by about 0.3 e at most, in perchlorates, where our DFT code's match a calculation with all the electrons."}, "notes": ["Sites are numbered by element in the order of the structure's list, and are given only where an element's atoms differ by 0.05 e or more.", "A Bader charge is not an oxidation state: in a salt it's usually smaller, and in an alloy it also counts how the atoms share the space.", "Our own script averages the atoms' charges, and gives any maximum of the density on a bond between two like atoms of a non-metal or metalloid to those atoms.", "The values leave out spin–orbit coupling.", "The remaining notes are on the crystal's structure and ground state.", "The gap in r²SCAN is typically 20 to 30% too narrow, by our tests."], "structure": {"cell": {"a": 3.919, "c": 15.236}, "sites": [["K", "1a", 0, 0, 0], ["Sr", "2g", 0, 0, 0.353], ["Ta", "1d", 0.5, 0.5, 0.5], ["Ta", "2h", 0.5, 0.5, 0.2124], ["O", "2e", 0, 0.5, 0.5], ["O", "2h", 0.5, 0.5, 0.0961], ["O", "2h", 0.5, 0.5, 0.3714], ["O", "4i", 0, 0.5, 0.2398]], "relaxed_in": "r²SCAN", "starting_structure": "a calculated one, made by putting other elements into a structure from the Materials Project or the Crystallography Open Database and relaxing it with the learned potential PET-OMat"}, "values": {"mean_charges_e": {"K": 0.91, "Sr": 1.64, "Ta": 2.97, "O": -1.31}, "charges_of_unlike_sites_e": {"Ta1": 3.02, "Ta2": 2.95, "O1": -1.35, "O2": -1.15, "O3": -1.38, "O4": -1.34}, "mean_basin_volumes_Å3": {"K": 23.6, "Sr": 15.7, "Ta": 9.3, "O": 15.1}}, "ground_state": {"method": "r²SCAN", "program": "our DFT code", "energy_above_hull_meV_per_atom": 32, "magnetic_order": "none"}, "run_times": {"this_property": ["Our DFT code, r²SCAN single point with Bader charges (16 atoms, 196 k-points): 27 s on 4 vCPUs (Intel Xeon)."]}}